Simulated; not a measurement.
{"formula": "Na2GaCrF8", "space_group": "Cmmm", "property": "band gap", "method": {"name": "HSE06, without phonons or spin–orbit coupling", "program": "dft", "known_error": "In our tests on 44 magnetic insulators of 3d metals, HSE06 missed the measured gap, mostly an edge of absorption, by 0.7 eV on average, and was usually too wide."}, "notes": ["The least direct gap is taken within one spin.", "HSE06's band edges were sought on its k-mesh, at points where the ground state's bands lie at or near their edges, and where its own levels pointed to a narrower gap. So a place that symmetry doesn't fix is usually taken from those bands, and is only rough.", "Excitations within a partly filled d shell can absorb light far below this gap.", "Coordinates of k are in the reciprocal axes of the conventional cell.", "The remaining notes are on the crystal's structure and ground state.", "r²SCAN+U can choose the wrong magnetic order, or give one to a crystal that really has none."], "caution": "The crystal's structure or ground state is in some doubt; see the notes after the results.", "structure": {"cell": {"a": 6.852, "b": 7.132, "c": 6.123}, "sites": [["Na", "4k", 0, 0, 0.2495], ["Ga", "2b", 0.5, 0, 0], ["Cr", "2c", 0.5, 0, 0.5], ["F", "4g", 0.2348, 0, 0], ["F", "4h", 0.2279, 0, 0.5], ["F", "8n", 0, 0.3267, 0.2503]], "relaxed_in": "r²SCAN+U (U = 1 eV on Cr)", "starting_structure": "a calculated one from the Alexandria database"}, "values": {"band_gap_eV": 5.22, "gap_type": "indirect", "valence_top_at": "zone-boundary point k = (0, 1, 0)", "conduction_bottom_at": "near k = (0, 0.42, 0.5)", "least_direct_gap_eV": 5.26, "least_direct_gap_at": "near k = (0, 0.59, 0.5)", "sizes_of_the_largest_moments_within_atomic_spheres_μB": {"Cr": 2.39}}, "ground_state": {"method": "r²SCAN+U", "program": "dft", "energy_above_hull_meV_per_atom": 34, "band_gap_eV": 3.43, "magnetic_order": "ferromagnetic", "kind_of_order_is_decided_in_this_method": false}, "notes_on_the_results": {"notes": ["Both edges belong to the majority spin.", "The remaining notes are on the crystal's structure and ground state.", "The magnetic order is undecided, since the lowest states are too close to rank with confidence.", "The gap depends on the order: in r²SCAN+U and on the same k-points, another state, with opposed spins and no net moment, has a gap that is 0.11 eV wider."]}, "run_times": {"this_property": ["HSE06 single point with band energies (12 atoms, 32 k-points, bands at 3 k-points, spin-polarised): 42 s on 16 vCPUs (Intel Xeon)."]}}